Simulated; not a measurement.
{"formula": "GaVO3", "space_group": "Pnma", "property": "band gap and magnetic moments under pressure", "method": {"name": "r²SCAN+U (U = 1 eV on V), from cells of slightly less and more volume with the shape and atoms relaxed, at 0 K", "program": "dft", "known_error": "In our tests of r²SCAN on nine mostly stiff crystals without moments, the gap's dE/d ln V was on average 1.0 eV from the measured one and its dE/dP 7 meV per GPa, though a soft crystal's error per GPa can be many times that, and those tests say nothing of a magnet's slopes."}, "notes": ["The remaining notes are on the crystal's structure and ground state.", "In our tests on oxides, the gap in r²SCAN with a U missed measured ones by 0.5 eV on average, and was about as often too wide as too narrow.", "r²SCAN+U can choose the wrong magnetic order, or give one to a crystal that really has none."], "caution": "Some of these results are doubtful; see the notes after them.", "values": {"gap_slope_with_pressure_meV_per_GPa": -3.8, "gap_slope_with_log_volume_eV": 0.74, "least_direct_gap_slope_with_log_volume_eV": 1.87, "log_moment_slope_with_log_volume": 0.21, "hydrostatic_bulk_modulus_GPa": 195}, "structure": {"cell": {"a": 5.067, "b": 7.767, "c": 5.053}, "sites": [["Ga", "4c", 0.0117, 0.25, 0.4839], ["V", "4a", 0, 0, 0], ["O", "4c", 0.3758, 0.25, 0.3719], ["O", "8d", 0.1701, 0.5742, 0.3421]], "relaxed_in": "r²SCAN+U (U = 1 eV on V)", "starting_structure": "a calculated one from the Alexandria database"}, "ground_state": {"method": "r²SCAN+U", "program": "dft", "energy_above_hull_meV_per_atom": 109, "band_gap_eV": 1.13, "magnetic_order": "ferromagnetic"}, "notes_on_the_results": {"notes": ["With 2% less and more volume (steps of 0.02 in ln V), and the shape and atoms relaxed, in the same magnetic order, the pressure changes by +4.08 and −3.70 GPa, which is a bulk modulus of 195 GPa. Each 1% of volume changes a by 0.19%, b by 0.55% and c by 0.26%.", "The r²SCAN+U gap changes by −14 meV when squeezed and by +16 meV when stretched, so dE/d ln V is 0.74 eV and dE/dP is −3.8 meV per GPa.", "The least direct gap changes by −41 meV when squeezed and by +33 meV when stretched, so its dE/d ln V is 1.87 eV and its dE/dP is −9.6 meV per GPa.", "The integral of the spin density's size, which is 0.43 μB per atom, changes by −0.40% when squeezed and by +0.43% when stretched, so d ln m/d ln V is 0.21. The net moment doesn't change.", "A slope of under 1 eV in the volume is within the method's error, so even its sign is unsure.", "The remaining notes are on the crystal's structure and ground state.", "The crystal lies 109 meV per atom above another structure of this formula, one from our own calculations in space group C2/c."]}, "run_times": {"this_property": ["r²SCAN+U relaxation in a fixed cell, 6 runs (20 atoms, 192 k-points, spin-polarised): from 18 s (1 step) to 55 s (2 steps) on 16 vCPUs (AMD EPYC), summing to 3.1 min.", "r²SCAN+U single point with band energies, 3 runs (20 atoms, 192 k-points, spin-polarised): from 18 s to 23 s (both of those: bands at 45 k-points) on 16 vCPUs (AMD EPYC), summing to 59 s.", "Together these used 66 vCPU-minutes."]}}